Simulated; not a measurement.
{"formula": "Mo3MnB4", "space_group": "Pmm2", "property": "relaxed structure and formation energy", "method": {"name": "r²SCAN", "program": "dft", "known_error": "On magnetic metals in our tests, it missed measured formation enthalpies by 0.08 eV per atom and volumes by 2% on average. Its competing phases and elements may have used any of our builds. Put on one zero, their energies agreed within 0.13 meV per atom in nine of ten, but about one magnetic run in fifty ended in another state."}, "notes": ["A learned potential took the relaxation's first steps, and DFT finished it. No distortion of lower symmetry was looked for, except any that an order of spins or orbitals brings, so the crystal may be unstable against one.", "The hull is built from a list of measured and predicted phases of these elements, in the same method. Most of those were relaxed by a learned potential and then loosely by DFT, which in a few left the potential's cell as it was.", "In our tests the cohesive energies of 22 transition metals missed by 0.4 eV per atom on average, and a compound carries its elements' errors in proportion.", "The states at the Fermi level are averaged over about 0.1 eV.", "A label such as Mo1 counts that element's sites, in the structure's order.", "The formation energy is relative to bcc Mo, antiferromagnetic δ-Mn (lower in r²SCAN than its usual form) and α-rhombohedral B.", "r²SCAN can give a metal moments that are too large, or that the real one lacks, and can choose the wrong order."], "caution": "Some of these results are doubtful; see the notes after them.", "structure": {"cell": {"a": 3.06, "b": 3.13, "c": 8.296}, "sites": [["Mo", "1a", 0, 0, 0], ["Mo", "1b", 0, 0.5, 0.49], ["Mo", "1c", 0.5, 0, 0.7039], ["Mn", "1d", 0.5, 0.5, 0.2111], ["B", "1a", 0, 0, 0.2794], ["B", "1b", 0, 0.5, 0.7934], ["B", "1c", 0.5, 0, 0.4008], ["B", "1d", 0.5, 0.5, 0.9174]], "relaxed_in": "r²SCAN", "before_relaxation": {"source": "a guess, made by putting other elements into another crystal's structure, and relaxing or resizing it with learned potentials", "space_group": "Pmm2", "cell": {"a": 3.063, "b": 3.136, "c": 8.269}, "sites": [["Mo", "1a", 0, 0, 0], ["Mo", "1b", 0, 0.5, 0.4891], ["Mo", "1c", 0.5, 0, 0.7038], ["Mn", "1d", 0.5, 0.5, 0.2095], ["B", "1a", 0, 0, 0.2791], ["B", "1b", 0, 0.5, 0.7936], ["B", "1c", 0.5, 0, 0.4017], ["B", "1d", 0.5, 0.5, 0.9176]]}}, "values": {"formation_energy_eV_per_atom": -0.5, "energy_above_hull_meV_per_atom": 10, "cohesive_energy_eV_per_atom": 6.11, "band_gap_eV": 0.0, "states_at_fermi_level_per_eV_per_atom": 0.32, "unenhanced_sommerfeld_coefficient_mJ_per_K2_per_mol_of_atoms": 0.76, "density_g_per_cm3": 8.07, "volume_Å3_per_atom": 9.93, "magnetic_order": "ferromagnetic", "kind_of_order_is_decided_in_this_method": true, "net_moment_μB_per_formula_unit": 2.73, "dimensions_of_bonding": 3, "is_polar": true, "nearest_neighbours_Å": {"B–B": 1.83, "Mn–B": 2.22, "Mo–B": 2.29}, "neighbours": {"Mo1": "7 B (4 at 2.29 and 3 at 2.32 Å), 4 Mn at 2.80 Å and 6 Mo (2 at 2.89, 2 at 3.06 and 2 at 3.13 Å)", "Mo2": "7 B (4 at 2.31, 2 at 2.35 and 1 at 2.52 Å), 2 Mn at 2.77 Å and 8 Mo (4 at 2.82, 2 at 3.06 and 2 at 3.13 Å)", "Mo3": "7 B (4 at 2.31, 2 at 2.36 and 1 at 2.51 Å) and 10 Mo at 2.82 to 3.13 Å", "Mn": "7 B (2 at 2.22, 4 at 2.26 and 1 at 2.44 Å), 6 Mo (2 at 2.77 and 4 at 2.80 Å) and 4 Mn (2 at 3.06 and 2 at 3.13 Å)", "B1": "2 B at 1.83 Å (113° apart), 4 Mn at 2.26 Å and 3 Mo (1 at 2.32 and 2 at 2.35 Å)", "B2": "2 B at 1.84 Å (112° apart) and 7 Mo (4 at 2.31, 2 at 2.32 and 1 at 2.52 Å)", "B3": "2 B at 1.83 Å (113° apart), 2 Mn at 2.22 Å and 5 Mo (4 at 2.31 and 1 at 2.51 Å)", "B4": "2 B at 1.84 Å (112° apart), 6 Mo (4 at 2.29 and 2 at 2.36 Å) and 1 Mn at 2.44 Å"}, "lowest_mixture_of_other_formulas": [{"formula": "MoB", "space_group": "I4_1/amd", "share_of_atoms": 0.75, "formation_energy_eV_per_atom": -0.525, "structure_is_from": "the Materials Project"}, {"formula": "MnB", "space_group": "Pnma", "share_of_atoms": 0.25, "formation_energy_eV_per_atom": -0.468, "structure_is_from": "the Materials Project"}], "energy_above_that_mixture_meV_per_atom": 10}, "notes_on_the_results": {"notes": ["Learned potentials relaxed some other structures of this formula and put them higher, and DFT didn't calculate them, so one may still be lower. The nearest is in space group Pm, and is estimated to lie about 20 meV per atom higher.", "The relaxed crystal is itself among the listed phases, one built by analogy with a form of W₃MnB₄."]}, "run_times": {"relaxation_and_ground_state": ["The learned potential PET-OMat, first guess at the structure, which DFT may not use (8 atoms): 11 s on 4 vCPUs (AMD EPYC).", "r²SCAN single point, 9 runs (8 atoms): from 10 s (120 k-points, spin-polarised) to 26 s (528 k-points, spin-polarised, light settings) on 4 vCPUs, summing to 3.0 min.", "r²SCAN single point, 16 runs (spin-polarised): from 9 s (8 atoms, 1,024 k-points) to 58 s (32 atoms, 256 k-points) on 16 vCPUs, summing to 5.1 min.", "r²SCAN relaxation, 4 runs (spin-polarised): from 15 s (8 atoms, 486 k-points, 6 steps) to 50 s (32 atoms, 144 k-points, 5 steps) on 16 vCPUs (AMD EPYC), summing to 1.8 min.", "r²SCAN single point with band energies (8 atoms, 1,024 k-points, bands at 455 k-points, spin-polarised): 22 s on 16 vCPUs (AMD EPYC).", "Together these used 2.1 vCPU-hours."]}}